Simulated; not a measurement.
{"material": "amorphous Y₀.₉Mg₀.₁O₁.₄₅ on 4H-SiC", "family": "amorphous insulators on GaN and silicon carbide", "design": {"channel": "4H-SiC", "host": "Y", "guest": "Mg", "share": 0.1, "nitrogen": 0}, "what": "one cell of amorphous Y₀.₉Mg₀.₁O₁.₄₅", "formula": "Mg4Y36O58", "method": "Quenched from the melt with the learned potential PET-MAD, which also gave the vibrations, and relaxed with its cell in r²SCAN (our DFT code). The gap with vibrations is from one snapshot, so its difference from the gap at rest is noisy. A gap is at Γ. It passes over one filled level for every 20 anions, and up to as many empty ones that are spread over fewer than ten atoms. The optical permittivity is from r²SCAN in VASP.", "check_against_measurements": {"summary": "Barriers for holes were compared with 18 photoemission values from three groups, mostly of simple oxides on GaN. A change of insulator within one group's values was 0.63 eV off, against 1.03 eV for predicting no change, but among the metal oxides alone it was hardly better than predicting no change. Barriers for electrons failed the same check (1.6 eV off, no better than no change), and oxynitrides, the interface's own dipole and the other properties are unchecked.", "properties": {"barrier for holes": {"bar": "missed, with an error in a change of 0.63 eV, where 0.5 was allowed and predicting no change gives 1.03", "least_change_taken_as_resolved": "0.65 eV"}}, "failed": {"barrier for electrons": "an error in a change of 1.63 eV, against a bar of 0.50 and 1.60 for predicting no change"}}, "known_limit": "Against 12 measured cases on GaN and SiC, ten of this method's conduction edges were within about 0.8 eV, as often high as low. MgO's was about 3 eV too low, and that of an oxide of Al and Ti 1.5 eV too high. So a change in the barrier for electrons between insulators was no better than predicting none.", "caveats": ["By our own rule, a cell is partly crystallised if its cations' strongest Bragg peak is over half a perfect crystal's. Glassy ones have 0.15 to 0.4 of it, and some lie between.", "The hybrid's gaps of these glasses can miss those of real films by about 2 eV either way. Silica's is 9.9 eV against a measured 8.9 (Afanas'ev and Stesmans, 2000), and MgO's barriers on GaN are 2.3 eV for holes and 0.1 for electrons, against a measured 1.2 and 2.8 (Supardan and colleagues, 2019)."], "quench_ps": 13.8, "partly_crystallised": false, "density_g_cm3": 4.806, "optical_permittivity_zz": 3.706, "gap_ev": {"r2scan": 3.667, "hse06": 4.644, "dielectric_dependent_pbe0": 5.552, "dielectric_dependent_pbe0_with_vibrations": 5.436}, "cations": {"Mg": {"anions_around": 4.75, "median_bond_angstrom": 2.065}, "Y": {"anions_around": 6.028, "median_bond_angstrom": 2.286}}, "largest_force_left_ev_angstrom": 0.038, "structure_from_learned_potential": {"lattice_angstrom": [[11.362, 0.0, 0.0], [0.0, 11.362, 0.0], [0.0, 0.0, 11.362]], "sites_fractional": [["O", 0.065, 0.8879, 0.2515], ["Y", 0.8773, 0.9085, 0.5033], ["O", 0.2152, 0.5759, 0.8749], ["O", 0.9283, 0.3763, 0.6698], ["Y", 0.5593, 0.0296, 0.4304], ["Y", 0.6258, 0.9743, 0.8754], ["O", 0.5916, 0.8517, 0.3339], ["Y", 0.0829, 0.4554, 0.776], ["O", 0.4295, 0.3737, 0.6627], ["O", 0.5355, 0.5945, 0.6788], ["Y", 0.7845, 0.2204, 0.0243], ["O", 0.9436, 0.557, 0.8863], ["Y", 0.4582, 0.7478, 0.6003], ["O", 0.3235, 0.894, 0.2614], ["O", 0.9157, 0.3029, 0.9077], ["Y", 0.2381, 0.0151, 0.4073], ["Y", 0.9072, 0.9724, 0.9104], ["Y", 0.9948, 0.0543, 0.2414], ["O", 0.6691, 0.3143, 0.165], ["Y", 0.3668, 0.5213, 0.3121], ["O", 0.4041, 0.9145, 0.5003], ["O", 0.4062, 0.3716, 0.1663], ["Y", 0.0451, 0.2859, 0.5166], ["Mg", 0.9242, 0.205, 0.7637], ["O", 0.2408, 0.909, 0.7442], ["O", 0.6615, 0.3205, 0.9204], ["O", 0.0393, 0.0954, 0.8364], ["O", 0.7728, 0.105, 0.797], ["O", 0.5403, 0.0655, 0.2244], ["Y", 0.373, 0.5251, 0.7701], ["Y", 0.8701, 0.6008, 0.0627], ["O", 0.1038, 0.1599, 0.3598], ["Y", 0.4502, 0.7173, 0.0701], ["O", 0.2912, 0.834, 0.0327], ["O", 0.1012, 0.9034, 0.5015], ["O", 0.4334, 0.3994, 0.9128], ["O", 0.7419, 0.0308, 0.0231], ["O", 0.7763, 0.604, 0.6997], ["O", 0.767, 0.8239, 0.8678], ["Y", 0.1856, 0.7581, 0.1918], ["Y", 0.2111, 0.7722, 0.8713], ["Y", 0.5156, 0.2546, 0.2759], ["Mg", 0.2299, 0.2506, 0.2502], ["O", 0.709, 0.9833, 0.5348], ["O", 0.4779, 0.657, 0.4247], ["O", 0.7167, 0.5103, 0.427], ["Y", 0.7306, 0.1619, 0.6026], ["O", 0.5497, 0.5927, 0.1885], ["Y", 0.3788, 0.003, 0.1074], ["Y", 0.0948, 0.0098, 0.6722], ["O", 0.0293, 0.8155, 0.9157], ["O", 0.5291, 0.8572, 0.7432], ["O", 0.1845, 0.338, 0.8847], ["O", 0.1362, 0.3551, 0.1346], ["O", 0.6762, 0.3382, 0.6785], ["O", 0.4683, 0.3882, 0.4159], ["O", 0.5415, 0.8856, 0.0424], ["Y", 0.3951, 0.0138, 0.6931], ["Y", 0.3264, 0.2906, 0.5226], ["O", 0.4673, 0.0892, 0.8609], ["O", 0.6778, 0.2218, 0.4112], ["O", 0.361, 0.1634, 0.3628], ["Mg", 0.4286, 0.8096, 0.3584], ["O", 0.9499, 0.1113, 0.0692], ["O", 0.8422, 0.9609, 0.3059], ["Y", 0.6635, 0.6715, 0.3239], ["O", 0.8697, 0.7239, 0.4313], ["Y", 0.9195, 0.7227, 0.7802], ["Y", 0.6851, 0.9308, 0.1765], ["O", 0.1753, 0.374, 0.6192], ["Y", 0.0642, 0.4785, 0.2629], ["O", 0.9492, 0.415, 0.4116], ["O", 0.2297, 0.1235, 0.1189], ["O", 0.9383, 0.1379, 0.5925], ["Y", 0.2727, 0.4416, 0.0228], ["O", 0.9388, 0.8918, 0.6884], ["Y", 0.5792, 0.4509, 0.5579], ["O", 0.0192, 0.6527, 0.1837], ["Y", 0.1554, 0.7193, 0.5341], ["O", 0.8826, 0.4461, 0.1743], ["O", 0.2994, 0.6021, 0.1404], ["O", 0.7771, 0.7431, 0.1776], ["O", 0.2116, 0.6542, 0.3641], ["O", 0.0291, 0.6265, 0.6415], ["Y", 0.6342, 0.6869, 0.8217], ["Y", 0.0986, 0.2108, 0.9903], ["Y", 0.5705, 0.4425, 0.0459], ["Y", 0.5235, 0.2661, 0.796], ["O", 0.2199, 0.3891, 0.3664], ["Mg", 0.9226, 0.7836, 0.2686], ["O", 0.2957, 0.6769, 0.6568], ["O", 0.4639, 0.641, 0.9069], ["O", 0.7047, 0.5591, 0.9548], ["Y", 0.878, 0.5532, 0.5417], ["Y", 0.7805, 0.3674, 0.3175], ["O", 0.2459, 0.112, 0.5856], ["Y", 0.7931, 0.4331, 0.8165], ["O", 0.5238, 0.1355, 0.6101]]}, "structure_after_r2scan": {"lattice_angstrom": [[11.395, 0.281, -0.143], [0.281, 11.36, -0.109], [-0.143, -0.109, 11.29]], "sites_fractional": [["O", 0.0646, 0.8901, 0.2519], ["Y", 0.884, 0.9177, 0.515], ["O", 0.2087, 0.5689, 0.8747], ["O", 0.9273, 0.3656, 0.6713], ["Y", 0.5524, 0.0246, 0.4314], ["Y", 0.6321, 0.9776, 0.8774], ["O", 0.5871, 0.8471, 0.3342], ["Y", 0.0823, 0.4471, 0.7788], ["O", 0.4304, 0.3845, 0.6552], ["O", 0.5241, 0.6059, 0.6755], ["Y", 0.7855, 0.2096, 0.0138], ["O", 0.9358, 0.5515, 0.8915], ["Y", 0.4236, 0.7609, 0.6183], ["O", 0.3186, 0.8871, 0.2642], ["O", 0.9164, 0.3003, 0.9103], ["Y", 0.2342, 0.0119, 0.4067], ["Y", 0.9188, 0.9661, 0.911], ["Y", 0.9799, 0.0527, 0.2475], ["O", 0.6759, 0.3027, 0.1644], ["Y", 0.3636, 0.5216, 0.3083], ["O", 0.4045, 0.9205, 0.5017], ["O", 0.4168, 0.3726, 0.1607], ["Y", 0.0493, 0.2713, 0.5235], ["Mg", 0.923, 0.1982, 0.7651], ["O", 0.2675, 0.908, 0.7414], ["O", 0.6657, 0.3277, 0.9186], ["O", 0.0439, 0.0898, 0.8384], ["O", 0.7751, 0.1088, 0.8072], ["O", 0.5428, 0.0605, 0.228], ["Y", 0.3632, 0.5314, 0.7622], ["Y", 0.862, 0.6049, 0.0665], ["O", 0.0998, 0.1585, 0.3546], ["Y", 0.4507, 0.7163, 0.0551], ["O", 0.2917, 0.8363, 0.0333], ["O", 0.1056, 0.9035, 0.5027], ["O", 0.4388, 0.4212, 0.9107], ["O", 0.7507, 0.0199, 0.0304], ["O", 0.7731, 0.6046, 0.7006], ["O", 0.7724, 0.8223, 0.8658], ["Y", 0.1798, 0.7561, 0.1774], ["Y", 0.2251, 0.7673, 0.8627], ["Y", 0.5212, 0.2513, 0.2749], ["Mg", 0.2256, 0.2462, 0.2523], ["O", 0.7103, 0.9894, 0.5373], ["O", 0.4683, 0.6548, 0.4315], ["O", 0.7195, 0.5128, 0.4288], ["Y", 0.7272, 0.171, 0.5941], ["O", 0.5485, 0.5922, 0.1866], ["Y", 0.3775, 0.9965, 0.1185], ["Y", 0.1079, 0.0023, 0.6768], ["O", 0.041, 0.8092, 0.9214], ["O", 0.5355, 0.8713, 0.7364], ["O", 0.1896, 0.3262, 0.8873], ["O", 0.1361, 0.3612, 0.1355], ["O", 0.6746, 0.3475, 0.6755], ["O", 0.4705, 0.3876, 0.4116], ["O", 0.5437, 0.8819, 0.0384], ["Y", 0.4022, 0.0302, 0.6933], ["Y", 0.3311, 0.2922, 0.5172], ["O", 0.482, 0.1064, 0.8534], ["O", 0.6865, 0.227, 0.4093], ["O", 0.3643, 0.1566, 0.3617], ["Mg", 0.4288, 0.8069, 0.3642], ["O", 0.955, 0.1084, 0.0704], ["O", 0.841, 0.9516, 0.3143], ["Y", 0.6557, 0.6662, 0.3215], ["O", 0.9182, 0.72, 0.4481], ["Y", 0.9249, 0.7154, 0.7867], ["Y", 0.6846, 0.924, 0.1791], ["O", 0.1751, 0.3708, 0.6199], ["Y", 0.0638, 0.4837, 0.2694], ["O", 0.9546, 0.4054, 0.4144], ["O", 0.2369, 0.1269, 0.1172], ["O", 0.9362, 0.1239, 0.5907], ["Y", 0.2743, 0.4375, 0.021], ["O", 0.9567, 0.8836, 0.6965], ["Y", 0.5741, 0.4659, 0.5527], ["O", 0.016, 0.6549, 0.1766], ["Y", 0.1217, 0.7091, 0.5199], ["O", 0.8733, 0.4589, 0.1825], ["O", 0.3068, 0.6047, 0.1311], ["O", 0.7751, 0.7393, 0.192], ["O", 0.194, 0.6401, 0.3526], ["O", 0.0267, 0.6091, 0.6523], ["Y", 0.6301, 0.6966, 0.8128], ["Y", 0.0977, 0.2117, 0.9949], ["Y", 0.5754, 0.4385, 0.0535], ["Y", 0.5289, 0.2798, 0.7906], ["O", 0.2269, 0.3871, 0.3643], ["Mg", 0.9268, 0.7817, 0.2779], ["O", 0.2663, 0.6773, 0.6533], ["O", 0.4287, 0.687, 0.8723], ["O", 0.6853, 0.5708, 0.9552], ["Y", 0.8805, 0.5422, 0.549], ["Y", 0.7863, 0.3657, 0.3179], ["O", 0.2359, 0.118, 0.5839], ["Y", 0.791, 0.4355, 0.8199], ["O", 0.5187, 0.1483, 0.5999]]}, "run_times": ["r²SCAN and HSE06 on the channel's crystal in our DFT code (8 atoms): 8 s on 16 vCPUs (Intel Xeon).", "melt, quench and vibrations of the glass with PET-MAD, 6 runs (98 atoms): 1,147 to 1,421 s each on 4 vCPUs (AMD EPYC, Intel Xeon).", "r²SCAN relaxation of the glass in our DFT code, 6 runs (98 atoms): 162 to 300 s each on 16 vCPUs (AMD EPYC, Intel Xeon).", "levels of the glass in our DFT code, once with HSE06 and twice with dielectric-dependent PBE0, 6 runs (98 atoms): 188 to 278 s each on 16 vCPUs (AMD EPYC).", "melt and quench of the insulator on the channel with PET-MAD, 10 runs (273 atoms): 613 to 1,813 s each on 16 vCPUs (AMD EPYC, Intel Xeon).", "r²SCAN relaxation of the stack in our DFT code, 10 runs (369 atoms): 160 to 442 s each on 16 vCPUs (AMD EPYC, Intel Xeon)."]}